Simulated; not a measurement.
{"material": "amorphous SiO₂/largely crystalline HfO₂ with an oxide layer of 75% Li and 25% Y", "family": "dipole layers between amorphous silica and largely crystalline hafnia", "design": {"dopant": "Y", "codopant": "Li", "share": 75}, "added_cations_1e14_per_cm2": {"Li": 5.44, "Y": 1.81}, "method": "Learned potentials made this structure. NEP89 quenched the two films, and PET-MAD relaxed them, and then, with every mass set to 25 u, melted the middle of the stack at 5000 K, held it at 3200 K for 4.5 ps, cooled it to 1400 K in 9 ps and then to 100 K, and relaxed it. r²SCAN at 500 eV (PAW, Γ point, dipole correction) then relaxed it for up to 12 steps, towards 0.12 eV/Å. Atoms tagged 0 stayed where the potentials put them, and those tagged 2 moved as one body. The undoped stacks' and crystalline oxides' values were calculated beforehand in the DFT code, with the same PAW files. A threshold shift is the vacuum step of a blank, which is the same stack with a layer of HfO₂, less this stack's.", "check_against_measurements": "This method missed its check: for six elements, differences between mean shifts were 0.32 V off, where 0.25 was allowed and predicting no change gives 0.44. That supports a large change's direction, and not its size. The other quantities are unchecked. No measured shift was compared for Li. Measured with Y alone, in other stacks: −0.14 V for 0.1 nm of its oxide, and −0.22 V for 0.7 nm (Zheng et al., IEEE Transactions on Electron Devices, 2022).", "limits": "There is no silicon channel, gate metal or fixed charge, and the layer was put at the interface by hand. The potentials have no explicit long-range electrostatics. PET-MAD's energies favour large dipoles more than r²SCAN's do, so it probably exaggerates differences between layers. The slab's free faces can set its gap. The melt's height is fixed by an assumed volume for each oxide, which the added thickness mostly repeats.", "note": "This is one small glass. Its step scatters from glass to glass by 0.6 to 1.2 V, depending on the layer, so only the mean of many is a prediction. A state's shares are as the DFT code divides it among the atoms, and another division would give other shares.", "zero_of_the_shifts": "The blank only adds HfO₂ to HfO₂, which should shift nothing, yet its vacuum step lies 0.26 ± 0.05 V from that of the stack with no layer, for an unknown cause. So the zero of these shifts is unsure by about that much, and those from the blank were mostly more negative than the measured ones.", "threshold_shift_of_all_cells_V": {"mean": -0.751, "standard_error": 0.082, "cells": 127, "mean_from_the_stack_with_no_layer": -0.49}, "r2SCAN": {"vacuum_step_hafnia_less_silica_eV": 0.693, "slab_gap_eV": 3.677, "highest_filled_state_shares": {"O": 0.94, "Si": 0.0, "Hf": 0.06, "Li": 0.0, "Y": 0.0}, "lowest_empty_state_shares": {"O": 0.67, "Si": 0.3, "Hf": 0.0, "Li": 0.03, "Y": 0.0}, "threshold_shift_V": -1.147, "largest_force_left_eV_per_angstrom": 0.061, "dopants": {"Li": {"effective_coordination_number": 3.09, "oxygen_bond_angstrom": 1.964, "share_of_its_oxygens_on_Si": 0.58, "share_of_its_oxygens_on_Hf": 0.53}, "Y": {"effective_coordination_number": 5.75, "oxygen_bond_angstrom": 2.29, "share_of_its_oxygens_on_Si": 0.58, "share_of_its_oxygens_on_Hf": 0.58}}, "Si_O_Si_bridges": 42, "oxygens_on_one_Si": 12, "O_O_bonds": 0}, "structure_from_the_learned_potentials": {"cell_angstrom": [10.5, 10.5, 28.0], "elements": "O O Si Si Si O O O Si O O Si O O Si O Si O Si Si O O O O O Si O Si O O O O Si O Si Si O O Si O O O O Si O O O O O O Si O O Si O O O O O O Si O Si O Si Si O O O Si Si O O O O O O O Hf O O Hf O Hf O Hf Hf O Hf O Hf Hf O O Hf O O O Hf O O O O O O Hf O O Hf O O Hf O O Hf O Hf O Hf O Hf Hf Hf O Hf O Hf O O O Hf O O O O O O O O O Hf O O Hf Li Y O Li O O Y Li O O Li Li Li O", "tags": "11100011100110011011101000011110000000100010011110101111001111101011100022111121112122111221121122212221122111211111211112212211121212112211111211111111111111", "positions_angstrom": [[5.763, 10.435, 10.868], [10.345, 1.141, 9.449], [0.725, 7.771, 12.244], [5.177, 0.056, 6.87], [10.236, 8.836, 7.256], [8.065, 0.122, 8.569], [4.706, 7.794, 12.93], [2.267, 0.536, 10.691], [7.294, 2.387, 12.019], [1.141, 4.42, 7.649], [4.697, 5.555, 5.689], [3.466, 6.696, 13.074], [8.707, 2.938, 12.45], [2.021, 5.082, 5.284], [1.091, 3.98, 6.083], [0.71, 9.232, 11.572], [7.146, 10.104, 11.706], [6.965, 6.523, 6.833], [9.337, 10.366, 9.552], [4.777, 4.119, 9.355], [0.958, 6.307, 9.286], [5.476, 10.496, 8.433], [8.634, 6.647, 9.292], [4.266, 1.364, 6.471], [8.49, 2.088, 6.84], [3.159, 6.142, 5.815], [2.283, 10.496, 5.499], [5.753, 1.095, 9.704], [0.272, 7.792, 13.778], [1.523, 2.864, 10.053], [2.402, 10.254, 13.299], [9.384, 10.019, 6.46], [2.674, 8.983, 6.013], [4.204, 9.258, 6.59], [2.622, 1.268, 6.483], [8.585, 3.684, 6.496], [8.774, 4.814, 7.677], [2.877, 6.382, 7.402], [1.493, 1.363, 9.508], [6.706, 0.15, 6.264], [2.934, 7.616, 5.131], [1.292, 8.655, 6.844], [0.088, 0.484, 17.134], [8.154, 0.487, 6.991], [1.854, 2.555, 5.904], [8.578, 10.099, 10.935], [3.26, 4.711, 9.313], [7.217, 0.872, 12.768], [5.616, 4.742, 10.583], [9.471, 7.399, 7.063], [5.634, 4.872, 12.207], [7.084, 4.106, 5.905], [6.745, 7.992, 14.797], [10.062, 1.832, 16.382], [6.996, 2.037, 10.399], [7.05, 8.657, 12.345], [10.009, 3.853, 5.65], [5.543, 4.683, 8.053], [0.284, 1.187, 12.409], [10.113, 6.93, 11.44], [9.993, 6.088, 10.084], [6.608, 6.036, 12.81], [1.422, 0.103, 12.083], [2.164, 1.002, 8.043], [6.308, 7.581, 13.307], [2.068, 5.464, 8.465], [2.231, 7.093, 12.088], [4.694, 2.424, 9.524], [6.082, 3.343, 12.665], [8.352, 6.4, 7.695], [6.032, 5.204, 6.579], [10.206, 9.215, 8.836], [9.324, 3.195, 21.224], [1.819, 10.056, 20.606], [8.277, 1.119, 18.843], [7.539, 3.967, 16.444], [8.15, 9.351, 16.671], [4.396, 9.208, 15.419], [3.261, 8.456, 21.054], [0.985, 4.781, 14.267], [10.331, 5.144, 19.033], [6.211, 9.601, 16.145], [9.903, 8.54, 22.869], [5.868, 3.557, 20.074], [1.849, 1.461, 22.53], [3.03, 1.42, 20.868], [2.366, 3.35, 14.735], [5.069, 5.593, 19.943], [3.912, 4.945, 17.186], [4.078, 3.238, 21.02], [8.636, 1.277, 21.02], [9.228, 9.764, 18.262], [5.881, 1.137, 16.433], [6.76, 4.612, 21.765], [5.93, 10.257, 20.033], [5.492, 9.117, 17.961], [9.715, 6.89, 20.983], [7.162, 7.603, 22.796], [5.886, 6.476, 21.844], [1.623, 8.506, 16.063], [9.83, 10.031, 20.729], [1.454, 3.412, 20.731], [1.93, 8.508, 22.684], [6.75, 1.982, 20.896], [7.583, 6.628, 17.613], [0.576, 6.782, 22.444], [1.673, 6.672, 20.745], [2.374, 1.838, 18.999], [6.167, 7.255, 18.79], [5.174, 3.492, 17.959], [1.842, 4.887, 22.753], [3.802, 1.646, 17.463], [10.075, 3.121, 17.413], [8.53, 1.611, 15.937], [7.24, 2.308, 17.389], [10.409, 8.231, 18.48], [8.669, 5.1, 20.985], [4.816, 6.724, 17.285], [1.203, 3.479, 18.668], [2.448, 2.934, 12.85], [1.155, 6.812, 18.756], [2.973, 5.032, 21.045], [0.461, 3.244, 22.425], [2.923, 7.996, 19.039], [8.332, 8.399, 21.39], [9.845, 1.279, 22.712], [3.394, 8.314, 17.002], [2.178, 6.296, 17.031], [7.608, 8.915, 19.332], [7.329, 10.193, 21.388], [1.02, 6.625, 15.214], [9.866, 5.07, 22.765], [3.065, 10.338, 17.353], [5.346, 8.248, 20.607], [7.395, 6.671, 20.404], [9.892, 6.215, 16.312], [3.891, 6.623, 22.106], [4.257, 10.38, 21.292], [3.422, 1.649, 15.4], [2.596, 4.936, 19.028], [8.771, 5.074, 17.503], [7.707, 4.089, 19.167], [5.048, 1.303, 19.099], [0.637, 10.129, 22.318], [5.153, 2.644, 14.864], [1.839, 0.049, 15.438], [3.01, 6.733, 14.584], [9.226, 1.366, 13.561], [4.113, 4.26, 15.344], [2.392, 3.377, 17.028], [0.369, 3.412, 12.133], [3.067, 2.472, 11.208], [9.91, 4.544, 10.454], [0.599, 2.023, 15.137], [8.349, 7.526, 16.003], [3.969, 9.405, 13.618], [10.44, 3.463, 9.108], [4.121, 5.271, 12.609]]}, "structure_after_r2SCAN": {"cell_angstrom": [10.5, 10.5, 28.0], "elements": "O O Si Si Si O O O Si O O Si O O Si O Si O Si Si O O O O O Si O Si O O O O Si O Si Si O O Si O O O O Si O O O O O O Si O O Si O O O O O O Si O Si O Si Si O O O Si Si O O O O O O O Hf O O Hf O Hf O Hf Hf O Hf O Hf Hf O O Hf O O O Hf O O O O O O Hf O O Hf O O Hf O O Hf O Hf O Hf O Hf Hf Hf O Hf O Hf O O O Hf O O O O O O O O O Hf O O Hf Li Y O Li O O Y Li O O Li Li Li O", "tags": "11100011100110011011101000011110000000100010011110101111001111101011100022111121112122111221121122212221122111211111211112212211121212112211111211111111111111", "positions_angstrom": [[5.685, 10.403, 10.856], [10.325, 1.108, 9.467], [0.659, 7.603, 12.258], [5.177, 0.056, 6.87], [10.236, 8.836, 7.256], [8.065, 0.122, 8.569], [4.556, 7.599, 12.947], [2.211, 0.386, 10.676], [7.27, 2.286, 12.023], [1.141, 4.42, 7.649], [4.697, 5.555, 5.689], [3.346, 6.469, 13.106], [8.676, 2.833, 12.465], [2.021, 5.082, 5.284], [1.091, 3.98, 6.083], [0.642, 9.048, 11.542], [7.056, 10.01, 11.691], [6.965, 6.523, 6.833], [9.308, 10.331, 9.576], [4.759, 4.087, 9.336], [0.939, 6.275, 9.296], [5.476, 10.496, 8.433], [8.626, 6.622, 9.29], [4.266, 1.364, 6.471], [8.49, 2.088, 6.84], [3.159, 6.142, 5.815], [2.283, 10.496, 5.499], [5.74, 1.072, 9.707], [0.223, 7.613, 13.798], [1.566, 2.784, 10.067], [2.254, 10.033, 13.299], [9.384, 10.019, 6.46], [2.674, 8.983, 6.013], [4.204, 9.258, 6.59], [2.622, 1.268, 6.483], [8.585, 3.684, 6.496], [8.774, 4.814, 7.677], [2.877, 6.382, 7.402], [1.485, 1.288, 9.527], [6.706, 0.15, 6.264], [2.934, 7.616, 5.131], [1.292, 8.655, 6.844], [-0.178, 0.005, 17.095], [8.154, 0.487, 6.991], [1.854, 2.555, 5.904], [8.487, 9.964, 10.904], [3.246, 4.682, 9.283], [7.166, 0.77, 12.745], [5.576, 4.707, 10.57], [9.471, 7.399, 7.063], [5.57, 4.746, 12.195], [7.084, 4.106, 5.905], [6.593, 7.815, 14.772], [9.783, 1.353, 16.367], [6.996, 1.967, 10.391], [6.862, 8.568, 12.325], [10.009, 3.853, 5.65], [5.543, 4.683, 8.053], [0.188, 1.027, 12.309], [10.036, 6.754, 11.475], [9.962, 5.992, 10.073], [6.531, 5.92, 12.784], [1.334, -0.063, 12.054], [2.164, 1.002, 8.043], [6.17, 7.445, 13.278], [2.068, 5.464, 8.465], [2.136, 6.876, 12.088], [4.698, 2.397, 9.484], [6.037, 3.226, 12.609], [8.352, 6.4, 7.695], [6.032, 5.204, 6.579], [10.206, 9.215, 8.836], [9.008, 2.724, 21.224], [1.503, 9.584, 20.605], [8.105, 0.712, 18.87], [7.295, 3.58, 16.395], [7.882, 8.965, 16.762], [4.183, 8.853, 15.455], [2.945, 7.985, 21.053], [0.812, 4.436, 14.205], [10.038, 4.72, 18.966], [5.98, 9.295, 16.221], [9.587, 8.068, 22.868], [5.539, 3.096, 20.074], [1.533, 0.99, 22.53], [2.714, 0.948, 20.867], [2.136, 2.938, 14.778], [4.754, 5.122, 19.938], [3.621, 4.518, 17.259], [3.762, 2.766, 21.019], [8.32, 0.805, 21.019], [8.982, 9.324, 18.339], [5.632, 0.792, 16.566], [6.444, 4.141, 21.764], [5.589, 9.813, 20.062], [5.218, 8.709, 17.998], [9.399, 6.418, 20.982], [6.846, 7.131, 22.795], [5.57, 6.005, 21.843], [1.376, 8.08, 16.15], [9.514, 9.56, 20.728], [1.138, 2.94, 20.73], [1.614, 8.036, 22.683], [6.424, 1.487, 20.828], [7.309, 6.23, 17.59], [0.26, 6.311, 22.443], [1.357, 6.2, 20.745], [1.994, 1.373, 19.004], [5.895, 6.833, 18.799], [4.886, 3.029, 17.998], [1.526, 4.415, 22.753], [3.476, 1.215, 17.524], [9.759, 2.64, 17.404], [8.248, 1.17, 15.92], [7.078, 1.969, 17.432], [10.102, 7.735, 18.471], [8.353, 4.628, 20.984], [4.54, 6.288, 17.315], [0.878, 3.029, 18.666], [2.341, 2.626, 12.887], [0.903, 6.37, 18.735], [2.657, 4.561, 21.044], [0.145, 2.773, 22.424], [2.641, 7.543, 19.031], [8.016, 7.928, 21.39], [9.529, 0.808, 22.711], [3.176, 7.907, 17.0], [1.891, 5.812, 16.988], [7.328, 8.459, 19.349], [7.013, 9.721, 21.387], [0.806, 6.266, 15.193], [9.55, 4.599, 22.764], [2.78, 9.906, 17.357], [5.03, 7.776, 20.606], [7.08, 6.202, 20.4], [9.605, 5.82, 16.181], [3.575, 6.151, 22.105], [3.941, 9.909, 21.291], [3.169, 1.239, 15.439], [2.282, 4.485, 19.027], [8.515, 4.719, 17.435], [7.413, 3.617, 19.111], [4.56, 0.827, 19.221], [0.321, 9.658, 22.317], [4.916, 2.274, 15.085], [1.579, -0.4, 15.434], [2.826, 6.444, 14.594], [9.242, 1.264, 13.597], [3.829, 3.88, 15.403], [2.093, 2.938, 17.047], [0.318, 3.3, 12.115], [3.059, 2.309, 11.279], [9.884, 4.434, 10.372], [0.306, 1.588, 15.11], [8.084, 7.192, 16.007], [3.842, 9.23, 13.655], [10.494, 3.365, 9.092], [4.046, 5.069, 12.62]]}, "run_times": ["melt and quench of 2 cells with the learned potential PET-MAD, 64 runs (158 atoms): 1,985 to 5,179 s each on 4 vCPUs (AMD EPYC, Intel Xeon).", "r²SCAN relaxation, 127 runs (158 atoms): 90 to 595 s each on 16 vCPUs (AMD EPYC, Intel Xeon).", "HSE06 single point, 4 runs (158 atoms): 403 to 1,016 s each on 16 vCPUs (AMD EPYC, Intel Xeon)."]}